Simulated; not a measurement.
{"formula": "Sm3Sb5O12", "space_group": "I-43m", "property": "electric field gradients and quadrupole couplings", "method": {"name": "r²SCAN", "program": "our DFT code", "known_error": "In our tests on 74 crystals, 83 quadrupole couplings of various elements lay typically 10% from the measured ones, and within 25% four times in five, though small ones can be far off."}, "notes": ["The gradients are for atoms at rest. Vzz is the tensor's principal value of largest size. A coupling is the size of eQVzz/h, for the isotope's tabulated quadrupole moment Q (Stone, IAEA, INDC(NDS)-0833, 2021). A site's number counts its element's sites in the structure's order.", "Spin–orbit coupling is left out, which can move the gradients at and beside Sb. In our tests it moved some heavy elements' by next to nothing, and Bi's in Bi₂Se₃ by over half.", "Any hyperfine field from the 4f moments of Sm is left out.", "The remaining notes are on the crystal's structure and ground state.", "Sm is calculated as trivalent, with its 4f electrons held in the core, so their moment and levels are left out. Its PAW file is pslibrary's, regenerated with an added f projector that was set by agreement with VASP.", "Sm's empty 4f level may really lie below the conduction band, and narrow the gap.", "The gap in r²SCAN is usually too narrow, unless a real 4f level lies inside it.", "The ground state's values with spin–orbit coupling are our DFT code's without it, plus the changes that VASP finds in r²SCAN, since our DFT code can't add it with our PAW files that hold 4f electrons in the core."], "values": {"sites": {"Sm": {"Vzz_1e21_V_per_m2": null}, "Sb1": {"Vzz_1e21_V_per_m2": -32.6, "asymmetry": 0.0, "Vzz_axis": "along ⟨111⟩", "isotope": "121Sb", "quadrupole_coupling_size_MHz": 428, "highest_NQR_line_MHz": 128}, "Sb2": {"Vzz_1e21_V_per_m2": -39.0, "asymmetry": 0.59, "Vzz_axis": "along ⟨100⟩", "isotope": "121Sb", "quadrupole_coupling_size_MHz": 513, "highest_NQR_line_MHz": 145}, "O1": {"Vzz_1e21_V_per_m2": 7.64, "asymmetry": 0.14, "isotope": "17O", "quadrupole_coupling_size_MHz": 4.73, "highest_NQR_line_MHz": 1.41}, "O2": {"Vzz_1e21_V_per_m2": 7.45, "asymmetry": 0.57, "isotope": "17O", "quadrupole_coupling_size_MHz": 4.61, "highest_NQR_line_MHz": 1.31}}}, "structure": {"cell": {"a": 10.941}, "sites": [["Sm", "12d", 0.25, 0.5, 0], ["Sb", "8c", 0.2447, 0.2447, 0.2447], ["Sb", "12e", 0.2811, 0, 0], ["O", "24g", 0.0986, 0.0986, 0.3931], ["O", "24g", 0.1388, 0.1388, 0.6636]], "relaxed_in": "r²SCAN", "starting_structure": "a calculated one from the Materials Project"}, "ground_state": {"method": "r²SCAN", "program": "our DFT code", "energy_above_hull_meV_per_atom": 0, "magnetic_order_without_4f_moments": "none"}, "notes_on_the_results": {"notes": ["In 10²¹ V/m², Vzz comes out as −22.4 (asymmetry 0.00) at Sm. That isn't given as a value, since the 4f electrons are frozen as a round shell, which leaves out their own gradient.", "By Löwdin's projections, Sb1's p orbital along the axis of Vzz holds 0.88 electrons, and the two across it 0.54 each on average; Sb2's p orbital along the axis of Vzz holds 0.92 electrons, and the two across it 0.54 each on average. These counts move charge from anions to cations, so they compare only between sites with like neighbours, and to about 0.03 electron. In our tests such counts followed large changes of a gradient, but not always those of about 10%."]}, "run_times": {"this_property": ["Our DFT code, r²SCAN single point with electric field gradients (40 atoms, 4×4×4 k-mesh): 48 s on 4 vCPUs (AMD EPYC).", "Our DFT code, r²SCAN single point (40 atoms, 4×4×4 k-mesh): 33 s on 4 vCPUs (AMD EPYC).", "Together these used 5.4 vCPU-minutes."]}}